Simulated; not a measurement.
{"material": "amorphous Sr₀.₉Si₀.₁O₀.₉₄N₀.₁ on monolayer WS₂", "family": "amorphous insulators on monolayer channels", "design": {"channel": "WS2", "host": "Sr", "guest": "Si", "share": 0.1, "nitrogen": 0.1}, "what": "one cell of amorphous Sr₀.₉Si₀.₁O₀.₉₄N₀.₁", "formula": "Sr45N6O46Si5", "method": "Quenched from the melt with the learned potential PET-MAD, which also gave the vibrations, and relaxed with its cell in r²SCAN (our DFT code). The gap with vibrations is from one snapshot, so its difference from the gap at rest is noisy. A gap is at Γ. It passes over one filled level for every 20 anions, and up to as many empty ones that are spread over fewer than ten atoms. The optical permittivity is from r²SCAN in VASP.", "check_against_measurements": {"summary": "This method failed its check, against 20 barriers for holes by photoemission on MoS₂ and WS₂ of one or more layers. A change of insulator was 1.31 eV off (root mean square), where 0.5 was allowed and predicting no change gives 1.28. The values were 1.0 eV off, and the worst, one each of TiO₂ and ZnO, 2.5 eV. Three changes of channel on silica were 0.95 eV off, against 0.57. Six conduction edges by internal photoemission were from 0.4 eV too low to 1.4 eV too high. These figures are from before hydrogen was tethered to the anions in the melt. The channel's gap, which the barrier for electrons subtracts, is unchecked, as are the density, the permittivity and the bonds.", "properties": {}}, "caveats": ["By our own rule, a cell is partly crystallised if its cations' strongest Bragg peak is over half a perfect crystal's. Glassy ones have 0.15 to 0.4 of it, and some lie between.", "The hybrid's gaps of these glasses can miss those of real films by about 2 eV either way. Silica's is 9.9 eV against a measured 8.9 (Afanas'ev and Stesmans, 2000)."], "quench_ps": 14.1, "partly_crystallised": false, "gap_ev": {"r2scan": 1.305, "hse06": 1.951, "dielectric_dependent_pbe0": 2.899, "dielectric_dependent_pbe0_with_vibrations": 2.694}, "cations": {"Si": {"anions_around": 3.8, "median_bond_angstrom": 1.656}, "Sr": {"anions_around": 5.311, "median_bond_angstrom": 2.537}}, "largest_force_left_ev_angstrom": 0.041, "structure_from_learned_potential": {"lattice_angstrom": [[12.549, 0.0, 0.0], [0.0, 12.549, 0.0], [0.0, 0.0, 12.549]], "sites_fractional": [["O", 0.8959, 0.0261, 0.5674], ["Sr", 0.1668, 0.3192, 0.4213], ["Sr", 0.7973, 0.8432, 0.5686], ["Sr", 0.7218, 0.1232, 0.5703], ["Sr", 0.4414, 0.9067, 0.1223], ["O", 0.1898, 0.8605, 0.8813], ["Sr", 0.4366, 0.3895, 0.4895], ["Sr", 0.0107, 0.9683, 0.7072], ["Si", 0.5756, 0.8636, 0.8691], ["Sr", 0.1265, 0.5906, 0.4194], ["O", 0.9652, 0.3816, 0.0322], ["O", 0.5898, 0.4477, 0.8809], ["Sr", 0.3977, 0.3016, 0.1823], ["Sr", 0.0105, 0.9389, 0.4325], ["Sr", 0.4051, 0.4127, 0.863], ["O", 0.2676, 0.9788, 0.1233], ["O", 0.6648, 0.6931, 0.56], ["O", 0.9851, 0.2898, 0.3118], ["Sr", 0.4993, 0.071, 0.4065], ["O", 0.812, 0.4169, 0.3449], ["Sr", 0.6058, 0.3546, 0.0431], ["Si", 0.543, 0.6547, 0.5294], ["O", 0.267, 0.4765, 0.4718], ["O", 0.5623, 0.9787, 0.2523], ["N", 0.9457, 0.7637, 0.6849], ["Sr", 0.1103, 0.3547, 0.1585], ["O", 0.2887, 0.5722, 0.8623], ["Sr", 0.4994, 0.0997, 0.8865], ["O", 0.3807, 0.3744, 0.6814], ["Sr", 0.0721, 0.9575, 0.0084], ["N", 0.9676, 0.4125, 0.5024], ["Sr", 0.643, 0.082, 0.109], ["Sr", 0.8434, 0.3134, 0.1603], ["N", 0.4843, 0.4753, 0.1777], ["Sr", 0.4264, 0.647, 0.2882], ["O", 0.6678, 0.8663, 0.7774], ["O", 0.2871, 0.2095, 0.5224], ["Sr", 0.2737, 0.9674, 0.7475], ["Sr", 0.6474, 0.8359, 0.3556], ["Sr", 0.9727, 0.504, 0.6913], ["N", 0.7482, 0.2118, 0.9967], ["Sr", 0.886, 0.8509, 0.1971], ["Sr", 0.7594, 0.0513, 0.8432], ["O", 0.56, 0.2312, 0.4912], ["Sr", 0.5212, 0.8832, 0.6259], ["O", 0.7523, 0.6497, 0.9271], ["Si", 0.2507, 0.0819, 0.5327], ["O", 0.2426, 0.7162, 0.3296], ["O", 0.5451, 0.7446, 0.9067], ["Si", 0.0646, 0.7457, 0.6315], ["O", 0.6073, 0.1409, 0.7382], ["N", 0.3624, 0.0085, 0.5651], ["Sr", 0.4519, 0.1853, 0.6426], ["O", 0.8459, 0.8336, 0.3796], ["O", 0.9303, 0.979, 0.8822], ["O", 0.6335, 0.9687, 0.5093], ["O", 0.1578, 0.0911, 0.6312], ["O", 0.3278, 0.1435, 0.8212], ["O", 0.1146, 0.6257, 0.6247], ["Sr", 0.3201, 0.5414, 0.0716], ["O", 0.8412, 0.1944, 0.738], ["O", 0.009, 0.4914, 0.2936], ["O", 0.4776, 0.6383, 0.6409], ["Sr", 0.6122, 0.6328, 0.0527], ["O", 0.1363, 0.5615, 0.0804], ["Sr", 0.6563, 0.5155, 0.2741], ["Sr", 0.8781, 0.7698, 0.8771], ["Sr", 0.3557, 0.753, 0.9038], ["Sr", 0.1166, 0.6839, 0.9216], ["O", 0.0429, 0.9275, 0.2374], ["O", 0.6033, 0.9463, 0.9679], ["Sr", 0.2729, 0.1565, 0.0089], ["Sr", 0.9529, 0.574, 0.117], ["O", 0.7742, 0.4754, 0.7059], ["Sr", 0.2237, 0.2598, 0.7115], ["O", 0.0584, 0.3301, 0.7644], ["Sr", 0.8204, 0.4776, 0.9212], ["O", 0.4845, 0.176, 0.0627], ["O", 0.5555, 0.5452, 0.4579], ["Sr", 0.6952, 0.3099, 0.7761], ["Sr", 0.1531, 0.085, 0.2359], ["O", 0.4819, 0.7508, 0.4627], ["Sr", 0.7641, 0.5015, 0.5219], ["N", 0.1365, 0.8423, 0.5795], ["Sr", 0.641, 0.6137, 0.7721], ["O", 0.7463, 0.4745, 0.108], ["O", 0.2821, 0.3528, 0.0149], ["Sr", 0.1821, 0.7905, 0.1713], ["O", 0.3641, 0.7306, 0.0959], ["Sr", 0.1159, 0.4335, 0.9202], ["O", 0.9827, 0.5696, 0.8738], ["O", 0.4607, 0.9101, 0.8175], ["O", 0.6139, 0.6993, 0.2312], ["Sr", 0.2874, 0.8486, 0.456], ["Sr", 0.9488, 0.2115, 0.9211], ["Si", 0.9415, 0.4023, 0.3698], ["O", 0.9908, 0.7664, 0.0575], ["O", 0.1928, 0.0372, 0.4243], ["Sr", 0.9701, 0.2282, 0.6146], ["O", 0.0879, 0.1535, 0.0484], ["O", 0.2387, 0.2599, 0.261], ["Sr", 0.2987, 0.5567, 0.6534]]}, "structure_after_r2scan": {"lattice_angstrom": [[12.603, 0.585, 0.167], [0.585, 12.537, -0.205], [0.167, -0.205, 12.516]], "sites_fractional": [["O", 0.8894, 0.0308, 0.5855], ["Sr", 0.1796, 0.3143, 0.4246], ["Sr", 0.7923, 0.848, 0.5754], ["Sr", 0.7105, 0.1124, 0.5416], ["Sr", 0.4458, 0.8878, 0.1107], ["O", 0.1822, 0.8631, 0.8558], ["Sr", 0.4559, 0.392, 0.4841], ["Sr", 0.0298, 0.9537, 0.7037], ["Si", 0.5691, 0.8627, 0.8721], ["Sr", 0.1417, 0.5951, 0.4169], ["O", 0.9793, 0.3972, 0.0401], ["O", 0.5889, 0.4384, 0.8772], ["Sr", 0.4038, 0.3076, 0.1871], ["Sr", 0.9977, 0.9381, 0.4256], ["Sr", 0.4071, 0.3891, 0.8729], ["O", 0.2672, 0.972, 0.0999], ["O", 0.6601, 0.7034, 0.5461], ["O", 0.9989, 0.2649, 0.3155], ["Sr", 0.4653, 0.0636, 0.4063], ["O", 0.8347, 0.4202, 0.3413], ["Sr", 0.6208, 0.3397, 0.0405], ["Si", 0.5455, 0.6531, 0.5236], ["O", 0.2751, 0.4665, 0.4834], ["O", 0.5413, 0.9686, 0.2539], ["N", 0.9429, 0.7702, 0.7025], ["Sr", 0.1145, 0.3442, 0.1664], ["O", 0.2936, 0.5604, 0.8653], ["Sr", 0.5207, 0.1056, 0.879], ["O", 0.4029, 0.3662, 0.6788], ["Sr", 0.0706, 0.9743, 0.0031], ["N", 0.9634, 0.3807, 0.5175], ["Sr", 0.6303, 0.0714, 0.1207], ["Sr", 0.8624, 0.3006, 0.1627], ["N", 0.4903, 0.472, 0.1763], ["Sr", 0.4349, 0.6467, 0.2794], ["O", 0.6589, 0.8338, 0.7767], ["O", 0.2913, 0.1851, 0.5217], ["Sr", 0.281, 0.996, 0.7751], ["Sr", 0.642, 0.8293, 0.3551], ["Sr", 0.9684, 0.491, 0.6989], ["N", 0.7629, 0.1794, 0.044], ["Sr", 0.877, 0.8906, 0.1859], ["Sr", 0.7904, 0.1066, 0.8553], ["O", 0.5493, 0.2164, 0.4773], ["Sr", 0.5122, 0.8682, 0.6264], ["O", 0.7389, 0.6336, 0.9327], ["Si", 0.2437, 0.0678, 0.543], ["O", 0.2487, 0.7055, 0.3159], ["O", 0.5281, 0.7554, 0.9208], ["Si", 0.0484, 0.7247, 0.6273], ["O", 0.6278, 0.1553, 0.7293], ["N", 0.3486, 0.9833, 0.5813], ["Sr", 0.4596, 0.1711, 0.6392], ["O", 0.8328, 0.8594, 0.3749], ["O", 0.9773, 0.0533, 0.8562], ["O", 0.6145, 0.9664, 0.5148], ["O", 0.1529, 0.0969, 0.6428], ["O", 0.3435, 0.1713, 0.8262], ["O", 0.1127, 0.6112, 0.6574], ["Sr", 0.3061, 0.5466, 0.0832], ["O", 0.8383, 0.2728, 0.7872], ["O", 0.0445, 0.4599, 0.3287], ["O", 0.4792, 0.6441, 0.6375], ["Sr", 0.595, 0.6161, 0.0507], ["O", 0.1245, 0.618, 0.0652], ["Sr", 0.6656, 0.5052, 0.2678], ["Sr", 0.8324, 0.7666, 0.8755], ["Sr", 0.3418, 0.7446, 0.9038], ["Sr", 0.084, 0.7071, 0.8881], ["O", 0.0414, 0.9322, 0.2299], ["O", 0.606, 0.9436, 0.967], ["Sr", 0.2856, 0.1593, 0.0249], ["Sr", 0.9329, 0.5929, 0.0786], ["O", 0.7664, 0.4992, 0.6938], ["Sr", 0.2325, 0.272, 0.7002], ["O", 0.0734, 0.3392, 0.7783], ["Sr", 0.8165, 0.456, 0.9107], ["O", 0.4888, 0.1881, 0.0517], ["O", 0.5744, 0.537, 0.4607], ["Sr", 0.6711, 0.3432, 0.725], ["Sr", 0.1496, 0.0837, 0.2422], ["O", 0.4744, 0.7421, 0.4548], ["Sr", 0.7798, 0.5218, 0.5122], ["N", 0.0996, 0.7882, 0.5282], ["Sr", 0.6295, 0.6203, 0.7765], ["O", 0.7469, 0.4571, 0.099], ["O", 0.2734, 0.3617, 0.0368], ["Sr", 0.1794, 0.7871, 0.1636], ["O", 0.3696, 0.7205, 0.0935], ["Sr", 0.1254, 0.4564, 0.9262], ["O", 0.9658, 0.572, 0.8828], ["O", 0.4615, 0.9257, 0.82], ["O", 0.6167, 0.6902, 0.2275], ["Sr", 0.2764, 0.8314, 0.4598], ["Sr", 0.9902, 0.2345, 0.9208], ["Si", 0.9566, 0.3802, 0.3815], ["O", 0.9507, 0.8062, 0.0225], ["O", 0.1859, 0.022, 0.4363], ["Sr", 0.9646, 0.2197, 0.6414], ["O", 0.0983, 0.1648, 0.0657], ["O", 0.2551, 0.2375, 0.2605], ["Sr", 0.3082, 0.5513, 0.662]]}, "run_times": ["r²SCAN and HSE06 on the channel in our DFT code, 2 runs (3 to 12 atoms): 22 to 28 s each on 16 vCPUs (AMD EPYC, Intel Xeon).", "melt, quench and vibrations of the glass with PET-MAD, 6 runs (102 atoms): 2,215 to 2,663 s each on 4 vCPUs (AMD EPYC).", "r²SCAN relaxation of the glass in our DFT code, 5 runs (102 atoms): 178 to 888 s each on 16 vCPUs (AMD EPYC, Intel Xeon).", "levels of the glass in our DFT code, once with HSE06 and twice with dielectric-dependent PBE0, 5 runs (102 atoms): 378 to 586 s each on 16 vCPUs (AMD EPYC, Intel Xeon).", "r²SCAN relaxation of the glass in our DFT code, with no result: 641 s on 16 vCPUs (AMD EPYC).", "melt and quench of the film with PET-MAD, 16 runs (125 atoms): 1,751 to 2,594 s each on 4 vCPUs (AMD EPYC).", "relaxation of the sheet on the film with PET-MAD and D3, 16 runs (161 atoms): 197 to 983 s each on 4 vCPUs (AMD EPYC, Intel Xeon).", "r²SCAN+rVV10 relaxation of the stack in our DFT code, 16 runs (161 atoms): 87 to 239 s each on 16 vCPUs (AMD EPYC, Intel Xeon)."]}